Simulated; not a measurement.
{"formula": "Ac2NBr3", "space_group": "Ibam", "property": "refractive index and optical absorption", "method": {"name": "r²SCAN+rVV10 by independent particles, moved to HSE06's gap, without excitons, local fields, phonons or spin–orbit coupling", "program": "dft", "known_error": "In our tests on 54 crystals with direct gaps over 1.2 eV, it missed the refractive index measured below the gap by 3% on average, while Abbe numbers were about a quarter too high, and absorption near the edge was often only half the measured."}, "notes": ["The onsets rest on HSE06's gap, which is too narrow in such halides, and leave out excitons, which lower a real edge and so take back part of that error. In our tests on five, that gap lay from 1.5 eV under the measured edge of absorption to 0.3 above it.", "The remaining notes are on the crystal's structure and ground state.", "The gap of a halide in r²SCAN+rVV10 is typically 25 to 35% too narrow, by our tests."], "caution": "Some of these results are doubtful; see the notes after them.", "structure": {"cell": {"a": 7.407, "b": 14.702, "c": 6.514}, "sites": [["Ac", "8j", 0.1712, 0.0915, 0], ["N", "4a", 0, 0, 0.25], ["Br", "4b", 0.5, 0, 0.25], ["Br", "8j", 0.2017, 0.807, 0]], "relaxed_in": "r²SCAN+rVV10", "starting_structure": "a guess, made by putting other elements into another crystal's structure, and relaxing or resizing it with learned potentials"}, "values": {"refractive_index_at_long_wavelengths": 2.07, "electronic_permittivity": 4.28, "refractive_index_at_589_nm": 2.13, "refractive_index_at_589_nm_by_polarisation": {"along a": 2.12, "along b": 2.11, "along c": 2.15}, "birefringence_at_long_wavelengths": 0.032, "birefringence_at_589_nm": 0.036, "abbe_number": 26, "onset_of_direct_absorption_at_1_per_μm_eV": 4.52, "onset_above_band_gap_eV": 0.3, "onset_of_direct_absorption_at_10_per_μm_eV": 4.88, "direct_absorption_at_589_nm_per_μm": 0, "efficiency_of_an_ideal_solar_cell_0.5_μm_thick_by_direct_absorption_percent": 0.0}, "ground_state": {"method": "r²SCAN+rVV10", "program": "dft", "energy_above_hull_meV_per_atom": 0, "magnetic_order": "none"}, "notes_on_the_results": {"notes": ["Every transition is moved up by 0.66 eV, which makes the least direct gap 4.22 eV, as in HSE06. That is also its band gap.", "The transition across r²SCAN+rVV10's least direct gap, at Γ, is forbidden or nearly so: its Kane energy 2|p|²/m is under 0.01 eV. The first transition at that point whose mean Kane energy is 1 eV or more lies 0.19 eV higher.", "Some polarisation reaches 1 per μm at 4.44 eV, and at 4.64 eV all of them do, a spread of 0.21 eV. By axis, it is first reached at 4.44 eV along a, 4.64 eV along b and 4.59 eV along c.", "Up to 11 eV, the mean ε₂, smoothed by 0.1 eV, has a peak of 7.8 at 7.9 eV.", "Spin–orbit coupling, which is left out, narrows the least direct gap by 0.06 eV, and may move the onsets by as much.", "The remaining notes are on the crystal's structure and ground state.", "Learned potentials relaxed some other structures of this formula and put them higher, and DFT didn't calculate them, so one may still be lower."]}, "run_times": {"this_property": ["HSE06 single point with band energies (12 atoms, 16 k-points, bands at 4 k-points): 16 s on 16 vCPUs (AMD EPYC).", "r²SCAN+rVV10 single point with independent-particle optics, 2 runs (12 atoms, 48 k-points): 49 s (1 k-point for the optics, 79 empty bands) and 8.3 min (111 empty bands, k·p interpolation between the k-points) on 4 vCPUs (AMD EPYC).", "Together these used 41 vCPU-minutes."]}}